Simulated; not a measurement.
{"formula": "Mg2Ir", "space_group": "Cmcm", "property": "orbital make-up of the electronic states", "method": {"name": "r²SCAN, with Löwdin's projections of the states", "program": "our DFT code", "known_error": "In our tests on 61 crystals, our DFT code and VASP agreed within 0.05 eV on a centre and 1 point on a share nine times in ten, but another choice of orbitals often changes a share by 10 to 60% of itself, and typically moves a centre by 0.1 eV, or by 0.3 for an early metal's d and 0.7 for a metal's p."}, "notes": ["Our DFT code projects the states on free atoms' orbitals, made orthogonal by Löwdin's method, and our own script averages over energy, so counts and shares are approximate.", "A shell's centre is the mean energy of the middle 80% of its filled states, over all its element's atoms, and its marks are the means around their 10% and 90% points. Its count includes its share of the bonds, so a formally empty shell has one too.", "Energies are from the Fermi level, and states are counted down to −12 eV. A shell may have gaps between its marks, so its centre is a mean and needn't be a level. Weight in a distant band can pull a mark far out, and the centre too.", "Densities of states are of both spins, and are converged to about 5%, except beside narrow peaks and in dips. Those at the Fermi level are averaged over about 0.1 eV, so beside a steep edge they take in its tail.", "These states are calculated without spin–orbit coupling, which would split Ir 5d."], "caution": "Some of these results are doubtful; see the notes after them.", "structure": {"cell": {"a": 3.143, "b": 13.766, "c": 4.452}, "sites": [["Mg", "4c", 0, 0.0601, 0.25], ["Mg", "4c", 0, 0.7367, 0.25], ["Ir", "4c", 0, 0.3935, 0.25]], "relaxed_in": "r²SCAN", "starting_structure": "a calculated one from the Open Quantum Materials Database"}, "values": {"filled_shells": {"Ir 5d": {"electrons_per_atom": 8.7, "centre_eV": -2.09, "lower_mark_eV": -3.6, "upper_mark_eV": -0.9}}, "states_at_the_fermi_level_per_eV_per_atom": 0.27, "mean_states_per_eV_per_atom_in_ranges_from_the_fermi_level": {"−1.5 to 0 eV": 0.72, "−0.3 to 0 eV": 0.29, "0 to 0.3 eV": 0.24, "0 to 1.5 eV": 0.23}, "shares_at_the_fermi_level_percent": {"Ir 5d": 31, "the rest": 69}, "states_at_the_fermi_level_per_eV_per_atom_of_its_element": {"Ir 5d": 0.25}}, "ground_state": {"method": "r²SCAN", "program": "our DFT code", "energy_above_hull_meV_per_atom": 20, "magnetic_order": "none"}, "notes_on_the_results": {"notes": ["Within 1.5 eV of the Fermi level the density of states, per eV and atom and averaged over about 0.1 eV, is highest (1.38) at the lower end of that range. Within 1.5 eV of the Fermi level it is lowest (0.20) at +0.45 eV.", "The rest of the states lies in shells that aren't named, such as most elements' outer s, or in no orbital, as between the atoms. At the Fermi level it is so large that the named shells are a poor description. Most metals' empty p shells aren't projected on, so their neighbours' counts and shares take in part of that weight."]}, "run_times": {"this_property": ["Our DFT code, r²SCAN single point with density of states (6 atoms, 1,152 k-points, 6,615-point k-mesh for the density of states): 22 s on 16 vCPUs (AMD EPYC)."]}}